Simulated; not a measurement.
{"formula": "KCr3S5", "space_group": "C2/m", "property": "a calculation that gave no result", "of": {"calculation": "the dielectric response"}, "method": {"name": "the dielectric response, for the crystal as relaxed in r²SCAN", "program": "dft"}, "notes": ["Perturbation theory here doesn't take r²SCAN with spin. So this calculation moves atoms for the vibrations and the Born charges, and takes the electronic permittivity from HSE06, or failing that from PBEsol. It also repeats the whole in PBEsol, for comparison.", "The remaining notes are on the crystal's structure and ground state.", "r²SCAN can choose the wrong magnetic order, or give one to a crystal that really has none."], "caution": "The crystal's structure or ground state is in some doubt; see the notes after the results.", "structure": {"cell": {"a": 19.297, "b": 3.523, "c": 12.169, "beta": 123.39}, "sites": [["K", "4i", 0.2463, 0, 0.327], ["Cr", "2a", 0, 0, 0], ["Cr", "2c", 0, 0, 0.5], ["Cr", "4i", 0.3368, 0, 0.1119], ["Cr", "4i", 0.4827, 0, 0.7273], ["S", "4i", 0.0737, 0, 0.8909], ["S", "4i", 0.0959, 0, 0.4234], ["S", "4i", 0.2433, 0, 0.8827], ["S", "4i", 0.4176, 0, 0.8455], ["S", "4i", 0.4251, 0, 0.3494]], "relaxed_in": "r²SCAN", "starting_structure": "a calculated one from the Materials Project"}, "ground_state": {"method": "r²SCAN", "program": "dft", "energy_above_hull_meV_per_atom": 0, "magnetic_order": "antiferromagnetic"}, "notes_on_the_results": {"notes": ["It was stopped before it finished.", "The remaining notes are on the crystal's structure and ground state.", "In its magnetic order, a distortion shifts atoms by up to 0.04 Å, which is averaged out in the structure that is given.", "Without a U, the gap in r²SCAN of a compound with moments on an open d shell can be several times too narrow."]}, "run_times": {"this_calculation": ["r²SCAN single point with Berry-phase polarisation, out of memory, 4 runs (36 atoms, 11×11×11 k-mesh, spin-polarised): 42 to 55 s each on 32 vCPUs (Intel Xeon), summing to 3.2 min.", "PBEsol+U single point (36 atoms, 20 k-points, spin-polarised): 18 s on 16 vCPUs (AMD EPYC).", "HSE06 single point (36 atoms, 12 k-points, spin-polarised): 2.3 min on 16 vCPUs (AMD EPYC).", "Together these used 2.4 vCPU-hours."]}}